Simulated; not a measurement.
{"material": "phosphorene on antimonene", "family": "stacked monolayers of unlike semiconductors", "design": {"first": "antimonene", "second": "phosphorene"}, "what": "The band offsets of one monolayer on another. The barrier for an electron is the second sheet's conduction edge less the first's, and for a hole the first's valence edge less the second's. Where a sheet's two faces are of different elements, the one named last faces the other sheet. A polar sheet's free structure may be given either way up. No sheet's stability was tested. Structures are Cartesian, in Å.", "method": "Each free sheet is relaxed in r²SCAN+rVV10 within its structure type, after a rough relaxation in PBEsol. Its band edges against the vacuum are HSE06's, with r²SCAN's shift by spin–orbit coupling. A slightly strained common cell, relaxed in r²SCAN+rVV10, adds the dipole that joining makes. It stands for a twisted or incommensurate stack, on which the spacing and binding depend. The sheets' mixing of states and screening of each other are left out, as are excitons, and an alloy is one ordered cell. All is in VASP, without spin polarisation.", "check_against_measurements": {"summary": "No barrier for electrons was scored against a measurement in this family. Five between dichalcogenides of Mo, W or Pt were missed by 0.07 eV on average (Baranowski 2017, Li 2021, Catanzaro 2023, Zhao 2024, Zhang 2025). The one that was found for another sheet, from MoS₂ into BN, is converted from two measurements for holes that disagree (Xing 2020, Huberich 2026), and the calculation is 1.3 eV under their mean. The barrier for holes failed its check, mostly through doubtful measurements that it missed by up to 2.8 eV, as from WSe₂ into SnS₂ (Zribi 2019). It was 0.4 to 0.5 eV too small into BN from three dichalcogenides (Ulstrup 2019, Sushko 2020, Magorrian 2022), and 0.4 too large from MoSe₂ into PbI₂ (Xiao 2020). From WS₂ into GaS it is 0.97 eV, against 0.58 for stoichiometric GaS and 0.92 for a sulphur-poor film (Lu 2021). The least change below is a guess from those misses. No binding energy was checked.", "properties": {"barrier for electrons": {"bar": "unchecked", "least_change_taken_as_resolved": "0.6 eV"}}, "failed": {"barrier for holes": "an error in a change of 1.12 eV, against a bar of 0.35 and 1.07 for predicting no change, mostly through three doubtful measurements among nine"}}, "caution": "Some of these results are doubtful; see the notes after them.", "first": {"name": "antimonene", "formula": "Sb", "structure_type": "a buckled honeycomb", "edges_against_the_facing_vacuum_eV": {"r2SCAN": {"valence": -5.048, "conduction": -3.543}, "HSE06": {"valence": -5.178, "conduction": -3.441}, "HSE06_with_spin_orbit_shift": {"valence": -4.907, "conduction": -3.442}}, "edges_in_this_cell's_zone": ["Γ", "0.59 Å⁻¹ from Γ"], "gap_eV": 1.466, "least_direct_gap_eV": 1.919, "vacuum_rise_from_far_to_facing_side_eV": -0.0, "before_relaxing": {"symbols": ["Sb", "Sb"], "cell": [[4.292, 0.0, 0.0], [-2.146, 3.716981, 0.0], [0.0, 0.0, 15.506512]], "positions": [[0.0, 0.0, 7.0], [0.0, 2.477987, 8.506512]]}, "relaxed": {"symbols": ["Sb", "Sb"], "cell": [[4.071427, 0.0, 0.0], [-2.035714, 3.525959, 0.0], [0.0, 0.0, 15.631252]], "positions": [[0.0, 0.0, 7.0], [0.0, 2.35064, 8.631252]]}}, "second": {"name": "phosphorene", "formula": "P", "structure_type": "puckered, like black phosphorus", "edges_against_the_facing_vacuum_eV": {"r2SCAN": {"valence": -5.189, "conduction": -4.121}, "HSE06": {"valence": -5.442, "conduction": -3.887}, "HSE06_with_spin_orbit_shift": {"valence": -5.441, "conduction": -3.887}}, "edges_in_this_cell's_zone": ["0.09 Å⁻¹ from Γ", "Γ"], "gap_eV": 1.554, "least_direct_gap_eV": 1.555, "vacuum_rise_from_far_to_facing_side_eV": 0.0, "before_relaxing": {"symbols": ["P", "P", "P", "P"], "cell": [[3.2956, 0.0, 0.0], [0.0, 4.5368, 0.0], [0.0, 0.0, 16.0972]], "positions": [[0.0, 0.362944, 9.0972], [1.6478, 1.905456, 9.0972], [1.6478, 2.631344, 7.0], [0.0, -0.362944, 7.0]]}, "relaxed": {"symbols": ["P", "P", "P", "P"], "cell": [[3.280529, 0.0, 0.0], [0.0, 4.582374, 0.0], [0.0, 0.0, 16.082284]], "positions": [[0.0, 0.414175, 9.082284], [1.640265, 1.877012, 9.082284], [1.640265, 2.705361, 7.0], [0.0, 4.168199, 7.0]]}}, "alignment": "type II, with electrons in phosphorene and holes in antimonene, 1.16 eV apart", "barriers_from_first_into_second_eV": {"electron": -0.306, "hole": 0.394}, "stack": {"principal_strains": [[0.0036, -0.0126], [0.0131, -0.0036]], "spacing_A": 3.504, "rigid_binding_meV_per_A2": 16.82, "rise_of_second_sheet_by_the_dipole_eV": 0.14, "before_relaxing": {"symbols": ["Sb", "Sb", "Sb", "Sb", "Sb", "Sb", "Sb", "Sb", "Sb", "Sb", "Sb", "Sb", "Sb", "Sb", "Sb", "Sb", "Sb", "Sb", "Sb", "Sb", "Sb", "Sb", "Sb", "Sb", "Sb", "Sb", "Sb", "Sb", "Sb", "Sb", "Sb", "Sb", "P", "P", "P", "P", "P", "P", "P", "P", "P", "P", "P", "P", "P", "P", "P", "P", "P", "P", "P", "P", "P", "P", "P", "P", "P", "P", "P", "P", "P", "P", "P", "P", "P", "P", "P", "P", "P", "P", "P", "P", "P", "P", "P", "P", "P", "P", "P", "P", "P", "P", "P", "P", "P", "P", "P", "P", "P", "P", "P", "P"], "cell": [[13.926622, 0.0, 0.0], [-0.0, 16.34428, 0.0], [0.0, 0.0, 21.646536]], "positions": [[10.444966, 14.301245, 7.0], [11.605518, 12.258209, 8.631252], [3.481655, 14.301245, 7.0], [4.642207, 12.258209, 8.631252], [6.963311, 12.25821, 7.0], [8.123863, 10.215174, 8.631252], [10.444966, 10.215175, 7.0], [11.605518, 8.172139, 8.631252], [-0.0, 12.25821, 7.0], [1.160552, 10.215174, 8.631252], [3.481655, 10.215175, 7.0], [4.642207, 8.172139, 8.631252], [6.963311, 8.17214, 7.0], [8.123863, 6.129104, 8.631252], [10.444966, 6.129105, 7.0], [11.605518, 4.086069, 8.631252], [-0.0, 8.17214, 7.0], [1.160552, 6.129104, 8.631252], [3.481655, 6.129105, 7.0], [4.642207, 4.086069, 8.631252], [6.963311, 4.08607, 7.0], [8.123863, 2.043034, 8.631252], [10.444966, 2.043035, 7.0], [11.605518, -1e-06, 8.631252], [-0.0, 4.08607, 7.0], [1.160552, 2.043034, 8.631252], [3.481655, 2.043035, 7.0], [4.642207, -1e-06, 8.631252], [6.963311, 0.0, 7.0], [8.123863, 14.301244, 8.631252], [0.0, 0.0, 7.0], [1.160552, 14.301244, 8.631252], [0.729583, 13.245424, 12.564252], [2.211521, 11.610996, 12.564252], [3.050686, 11.610996, 14.646536], [4.532624, 13.245424, 14.646536], [5.37179, 13.245424, 12.564252], [6.853728, 11.610996, 12.564252], [7.692893, 11.610996, 14.646536], [9.174831, 13.245424, 14.646536], [10.013997, 13.245424, 12.564252], [11.495935, 11.610996, 12.564252], [12.3351, 11.610996, 14.646536], [13.817039, 13.245424, 14.646536], [0.729583, 9.976568, 12.564252], [2.211521, 8.34214, 12.564252], [3.050686, 8.34214, 14.646536], [4.532624, 9.976568, 14.646536], [5.37179, 9.976568, 12.564252], [6.853728, 8.34214, 12.564252], [7.692893, 8.34214, 14.646536], [9.174832, 9.976568, 14.646536], [10.013998, 9.976568, 12.564252], [11.495935, 8.34214, 12.564252], [12.3351, 8.34214, 14.646536], [13.817039, 9.976568, 14.646536], [0.729583, 6.707712, 12.564252], [2.211521, 5.073284, 12.564252], [3.050686, 5.073284, 14.646536], [4.532624, 6.707712, 14.646536], [5.37179, 6.707712, 12.564252], [6.853728, 5.073284, 12.564252], [7.692893, 5.073284, 14.646536], [9.174832, 6.707712, 14.646536], [10.013998, 6.707712, 12.564252], [11.495935, 5.073284, 12.564252], [12.3351, 5.073284, 14.646536], [13.817039, 6.707712, 14.646536], [0.729583, 3.438856, 12.564252], [2.211521, 1.804428, 12.564252], [3.050686, 1.804428, 14.646536], [4.532624, 3.438856, 14.646536], [5.37179, 3.438856, 12.564252], [6.853728, 1.804428, 12.564252], [7.692893, 1.804428, 14.646536], [9.174832, 3.438856, 14.646536], [10.013998, 3.438856, 12.564252], [11.495935, 1.804428, 12.564252], [12.3351, 1.804428, 14.646536], [13.817039, 3.438856, 14.646536], [0.729583, 0.17, 12.564252], [2.211521, 14.879852, 12.564252], [3.050685, 14.879852, 14.646536], [4.532624, 0.17, 14.646536], [5.37179, 0.17, 12.564252], [6.853728, 14.879852, 12.564252], [7.692893, 14.879852, 14.646536], [9.174832, 0.17, 14.646536], [10.013998, 0.17, 12.564252], [11.495935, 14.879852, 12.564252], [12.3351, 14.879852, 14.646536], [13.817039, 0.17, 14.646536]]}, "relaxed": {"symbols": ["Sb", "Sb", "Sb", "Sb", "Sb", "Sb", "Sb", "Sb", "Sb", "Sb", "Sb", "Sb", "Sb", "Sb", "Sb", "Sb", "Sb", "Sb", "Sb", "Sb", "Sb", "Sb", "Sb", "Sb", "Sb", "Sb", "Sb", "Sb", "Sb", "Sb", "Sb", "Sb", "P", "P", "P", "P", "P", "P", "P", "P", "P", "P", "P", "P", "P", "P", "P", "P", "P", "P", "P", "P", "P", "P", "P", "P", "P", "P", "P", "P", "P", "P", "P", "P", "P", "P", "P", "P", "P", "P", "P", "P", "P", "P", "P", "P", "P", "P", "P", "P", "P", "P", "P", "P", "P", "P", "P", "P", "P", "P", "P", "P"], "cell": [[13.926622, 0.0, 0.0], [0.0, 16.34428, 0.0], [0.0, 0.0, 21.303291]], "positions": [[10.440995, 14.319308, 7.006314], [11.582225, 12.27697, 8.648149], [3.488874, 14.287771, 7.012288], [4.629989, 12.245419, 8.661797], [6.965942, 12.255958, 7.025321], [8.101519, 10.212411, 8.676092], [10.427975, 10.224416, 7.022824], [11.57956, 8.167802, 8.642465], [-0.000734, 12.261932, 7.025704], [1.17649, 10.219226, 8.643069], [3.503049, 10.209053, 7.0], [4.635099, 8.17835, 8.667195], [6.963067, 8.174923, 7.019795], [8.107863, 6.138948, 8.673912], [10.432426, 6.114589, 7.017479], [11.585295, 4.069982, 8.654316], [0.002823, 8.17268, 7.02831], [1.170082, 6.124706, 8.644859], [3.498323, 6.146117, 7.003959], [4.626023, 4.102212, 8.655685], [6.969381, 4.090944, 7.029815], [8.127896, 2.048554, 8.667908], [10.4453, 2.036239, 7.00062], [11.588937, 16.351355, 8.66045], [-0.00462, 4.084953, 7.022546], [1.150907, 2.041355, 8.651295], [3.484086, 2.051892, 7.01686], [4.622742, 16.340782, 8.649589], [6.972518, 9.5e-05, 7.033904], [8.121009, 14.294176, 8.670163], [-0.007992, 0.002428, 7.019338], [1.157597, 14.308936, 8.648854], [0.727252, 13.241512, 12.157183], [2.1994, 11.60582, 12.144675], [3.060046, 11.608804, 14.226302], [4.522321, 13.245699, 14.254609], [5.374637, 13.260781, 12.175885], [6.848807, 11.62372, 12.146353], [7.700168, 11.612884, 14.228497], [9.172348, 13.241029, 14.230863], [10.028943, 13.23266, 12.148976], [11.51264, 11.600117, 12.192502], [12.346478, 11.608591, 14.283094], [13.814758, 13.244574, 14.250339], [0.710722, 9.974353, 12.180839], [2.19399, 8.343106, 12.141634], [3.063072, 8.341664, 14.218789], [4.528153, 9.976393, 14.225765], [5.378211, 9.98083, 12.140981], [6.849922, 8.337861, 12.133903], [7.695182, 8.340568, 14.221527], [9.159915, 9.975128, 14.226825], [10.036203, 9.971378, 12.159166], [11.518052, 8.345704, 12.210825], [12.346433, 8.341232, 14.303291], [13.818359, 9.976055, 14.284992], [0.715936, 6.709015, 12.173837], [2.205204, 5.076889, 12.14671], [3.056293, 5.073372, 14.233863], [4.526143, 6.705224, 14.233604], [5.377682, 6.695699, 12.150697], [6.847236, 5.056007, 12.162281], [7.706488, 5.069976, 14.237697], [9.163909, 6.710041, 14.227759], [10.035641, 6.718063, 12.155613], [11.508821, 5.085476, 12.173058], [12.347584, 5.074064, 14.260552], [13.817836, 6.706895, 14.274358], [0.734399, 3.439231, 12.145495], [2.220506, 1.805179, 12.149367], [3.046763, 1.803005, 14.250304], [4.516801, 3.434852, 14.271042], [5.371006, 3.424503, 12.196375], [6.845658, 1.79787, 12.194818], [7.718683, 1.803694, 14.258617], [9.178986, 3.441913, 14.232395], [10.026734, 3.448665, 12.143319], [11.498538, 1.808116, 12.137171], [12.344329, 1.803801, 14.224359], [13.812322, 3.436955, 14.233267], [0.739408, 0.169128, 12.13708], [2.215258, 14.875947, 12.148777], [3.050145, 14.876141, 14.24567], [4.514075, 0.168577, 14.287292], [5.368796, 0.172743, 12.214016], [6.846964, 14.892712, 12.184554], [7.715295, 14.881666, 14.250847], [9.184227, 0.169025, 14.233771], [10.022033, 0.166938, 12.139282], [11.499871, 14.870709, 12.148031], [12.345692, 14.877562, 14.234807], [13.811006, 0.169433, 14.22132]]}}, "notes_on_the_results": {"warnings": ["One barrier is too near zero for this method to settle the type of alignment."]}, "run_times": ["r²SCAN+rVV10 relaxation of a free sheet in VASP, on 8×8 k-points (2 atoms): 122 s on 16 vCPUs (AMD EPYC).", "r²SCAN and HSE06 bands of a free sheet in VASP, on 12×12 k-points (2 atoms): 105 s on 16 vCPUs (AMD EPYC).", "r²SCAN bands of a free sheet with spin–orbit coupling in VASP, on 24×24 k-points (2 atoms): 168 s on 16 vCPUs (AMD EPYC).", "r²SCAN+rVV10 relaxation of a free sheet in VASP, on 10×7 k-points (4 atoms): 327 s on 16 vCPUs (Intel Xeon).", "r²SCAN and HSE06 bands of a free sheet in VASP, on 14×10 k-points (4 atoms): 232 s on 16 vCPUs (AMD EPYC).", "r²SCAN bands of a free sheet with spin–orbit coupling in VASP, on 42×30 k-points (4 atoms): 852 s on 16 vCPUs (AMD EPYC).", "r²SCAN+rVV10 search for the stack's spacing in VASP, on 2×2 k-points (92 atoms): 2,217 s on 60 vCPUs (Intel Xeon).", "r²SCAN+rVV10 relaxation of the stack in VASP, on 2×2 k-points (92 atoms): 2,071 s on 60 vCPUs (Intel Xeon).", "r²SCAN+rVV10 energy and dipole of the stack in VASP, on 2×2 k-points (92 atoms): 660 s on 60 vCPUs (Intel Xeon).", "r²SCAN+rVV10 energy and dipole of the stack's lower sheet in VASP, on 2×2 k-points (32 atoms): 312 s on 60 vCPUs (Intel Xeon).", "r²SCAN+rVV10 energy and dipole of the stack's upper sheet in VASP, on 2×2 k-points (60 atoms): 796 s on 60 vCPUs (AMD EPYC)."]}